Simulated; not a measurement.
{"formula": "NaIn(IO3)4", "space_group": "P2_1/c", "property": "spin–orbit splittings at the band edges", "method": {"name": "r²SCAN with spin–orbit coupling", "program": "dft", "known_error": "In our tests on 11 semiconductors with no atom heavier than tellurium, r²SCAN's split-off energies were typically 5% under the measured ones (in Carrier and Wei, arXiv:cond-mat/0403409), while its gaps are usually too narrow, and its spin splittings have had only one test against measurement (Sakano et al., arXiv:1205.3005)."}, "notes": ["The bands, and so the gap, were made self-consistent with spin–orbit coupling, with no atom moved.", "The crystal has an inversion, which with time reversal keeps every level twofold, so no band's spins are split.", "Coordinates of k are in the reciprocal axes of the conventional cell.", "The remaining notes are on the crystal's structure and ground state.", "The gap in r²SCAN+rVV10 is typically 20 to 30% too narrow, by our tests."], "structure": {"cell": {"a": 7.222, "b": 4.897, "c": 15.388, "beta": 101.09}, "sites": [["Na", "2a", 0, 0, 0], ["In", "2b", 0.5, 0, 0], ["I", "4e", 0.1672, 0.0753, 0.3371], ["I", "4e", 0.3169, 0.5125, 0.1413], ["O", "4e", 0.0469, 0.7336, 0.7066], ["O", "4e", 0.1026, 0.1615, 0.5953], ["O", "4e", 0.2448, 0.1799, 0.9277], ["O", "4e", 0.2978, 0.7436, 0.5481], ["O", "4e", 0.3279, 0.188, 0.2665], ["O", "4e", 0.496, 0.2118, 0.6078]], "relaxed_in": "r²SCAN+rVV10", "starting_structure": "a calculated one from the Materials Project"}, "values": {"r²SCAN_gap_without_the_coupling_eV": 3.66, "r²SCAN_gap_with_the_coupling_eV": 3.61, "valence_top_at": "zone-boundary point k = (0.5, 0, 0)", "conduction_bottom_at": "near k = (0.5, 0.33, 0)", "valence_spin_splitting_meV": 0, "valence_spin_splitting_coefficient_α_eV_Å": 0, "conduction_spin_splitting_meV": 0, "conduction_spin_splitting_coefficient_α_eV_Å": 0}, "ground_state": {"method": "r²SCAN+rVV10", "program": "dft", "energy_above_hull_meV_per_atom": 0, "magnetic_order": "none"}, "notes_on_the_results": {"notes": ["Without the coupling, neither edge is a threefold level that lies clear of the other bands, so no split-off energy is given."]}, "run_times": {"this_property": ["r²SCAN single point (36 atoms, 24 k-points): 28 s on 4 vCPUs (AMD EPYC).", "r²SCAN single point (36 atoms, 80 k-points): 20 s on 16 vCPUs (AMD EPYC).", "r²SCAN single point with band energies, 3 runs (36 atoms, 24 k-points): from 13 s (bands at 15 k-points) to 22 s (bands at 56 k-points) on 16 vCPUs (AMD EPYC), summing to 52 s.", "r²SCAN+SOC single point with band energies (36 atoms, 24 k-points, with a search for the band edges over many further k-points): 36 s on 16 vCPUs (AMD EPYC).", "Together these used 31 vCPU-minutes."]}}